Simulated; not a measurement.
{"formula": "SrGa2Te4", "space_group": "Cccm", "property": "effective masses", "method": {"name": "r²SCAN+rVV10 without spin–orbit coupling or phonons, as the bare bands' conductivity masses, averaged over each edge's carriers at 300 K", "program": "The DFT code and BoltzTraP2 26.3.1", "known_error": "In our tests against HSE06 with spin–orbit coupling, r²SCAN's mean masses were 8% off for the electrons of 12 semiconductors and 13% off for the holes of nine, which were mostly too light."}, "notes": ["A carrier's mass is the harmonic mean over directions.", "The distance to the next band is the least at one k-point, among the states within 0.1 eV of the edge.", "Spin–orbit coupling on its heavy atoms can change the masses markedly.", "Spin–orbit coupling splits a degenerate valence top, and can make the holes' density-of-states mass lighter.", "Coordinates of k are in the reciprocal axes of the conventional cell.", "The remaining notes are on the crystal's structure and ground state.", "Without spin–orbit coupling, a narrow gap in r²SCAN+rVV10 of a compound of Sb, Te, Hg or Tl can be too wide as well as too narrow.", "With spin–orbit coupling a gap in r²SCAN+rVV10 is usually too narrow, so it needn't be nearer the real one than the gap without."], "caution": "Some of these results are doubtful; see the notes after them.", "values": {"electron_mass_mₑ": 0.24, "electron_masses_by_direction_mₑ": {"along a": 0.23, "along c": 0.25, "along b": 0.25}, "electron_density_of_states_mass_mₑ": 0.24, "effective_density_of_conduction_states_at_300_K_per_cm3": 2.9e+18, "conduction_bottom_at": "zone-boundary point k = (0, 1, 0)", "distance_to_the_next_conduction_band_eV": 1.39, "hole_mass_mₑ": 0.59, "hole_masses_by_direction_mₑ": {"along b": 0.45, "along a": 0.56, "along c": 0.92}, "hole_density_of_states_mass_mₑ": 1.3, "effective_density_of_valence_states_at_300_K_per_cm3": 3.7e+19, "valence_top_at": "zone-boundary point k = (0, 0, 0.5)", "distance_to_the_next_valence_band_eV": 0.0}, "structure": {"cell": {"a": 6.727, "b": 11.659, "c": 11.711}, "sites": [["Sr", "4a", 0, 0, 0.25], ["Ga", "8l", 0.0012, 0.2582, 0], ["Te", "8k", 0.25, 0.25, 0.1739], ["Te", "8l", 0.2377, 0.9236, 0]], "relaxed_in": "r²SCAN+rVV10", "starting_structure": "a measured one from the Crystallography Open Database"}, "ground_state": {"method": "r²SCAN+rVV10", "program": "dft", "energy_above_hull_meV_per_atom": 0, "magnetic_order": "none"}, "notes_on_the_results": {"notes": ["Two bands meet at the valence top.", "HSE06 puts the valence top at Γ, so the holes' masses may differ from these.", "With spin–orbit coupling the valence top is at Γ, so the holes' masses may differ from these.", "The remaining notes are on the crystal's structure and ground state.", "Learned potentials relaxed some other structures of this formula and put them higher, and DFT didn't calculate them, so one may still be lower."]}, "run_times": {"this_property": ["r²SCAN+rVV10 single point with band energies, 6 runs (14 atoms, 48 k-points): from 10 s (bands at 26 k-points) to 50 s (bands at 320 k-points) on 16 vCPUs (AMD EPYC), summing to 2.7 min.", "r²SCAN+rVV10 single point with band energies (14 atoms, 48 k-points, bands at 1 k-point): 18 s on 4 vCPUs (AMD EPYC).", "BoltzTraP2, band interpolation and Boltzmann transport (14 atoms, 5 bands, 635 irreducible k-points): 13 s on 4 vCPUs (AMD EPYC).", "Together these used 45 vCPU-minutes."]}}